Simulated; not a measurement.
{"defect": "a dangling bond on In, backed by two As and one O", "passivant": "H", "place": "0.2 Å into the InAs from interface 1, the upper cation-terminated (001) face of InAs under HfO₂", "stack": "HfO₂ on In-terminated InAs(001)", "series": ["one dangling bond's passivants (at H100, a dangling bond on In, backed by two As and one O) in a stack of HfO₂ on In-terminated InAs(001), by the passivant"], "model": "The clean cell has 227 atoms and is 12.2 × 12.2 Å in the plane. It repeats 16 Å of InAs and 12 Å of amorphous HfO₂, with no vacuum. The cell is a periodic stack of 16 Å of InAs(001), at its own r²SCAN lattice in the plane, and 12 Å of amorphous HfO₂, of about 9.9 g/cm³. The channel's two faces have 35 In–O and 2 In–H bonds. The film has just enough oxygen to close every shell. The learned potentials NEP89 and PET-MAD melted the film and cooled it over about 160 ps, with restraints that kept the faces' chosen bonds, the layers and a small dipole, and kept it from crystallising. It was chosen from several such quenches for a clean gap and a weak field in the channel, in r²SCAN. r²SCAN made and undid 24 defects in it, to let it settle, and relaxed its atoms and its period. A real interface has many local structures, and this is only one model.", "method": "Plane-wave PAW DFT in our DFT code, with waves that fade out about a cutoff of 510 eV and end at 561, the one k-point (¼, ¼, ¼) and 0.01 eV of Gaussian smearing. The meta-GGA r²SCAN and the screened hybrid HSE06 each relaxed all the atoms, at a fixed lattice. The learned potential PET-MAD, which knows no charge, relaxed 10 starts of the bare defect and 13 with the passivant, and proposed their forms. Rough neutral single points, and then the relaxed states' orbitals, suggested which charges could be stable with the Fermi level between about -1.6 and 2.5 eV on HSE06's scale below. No charge past ±4 was tried, nor past ±2 in a cell that differs from the clean one only by an O atom or an added H. r²SCAN relaxed the likeliest forms, and any that were built by rule, with the charge +1, 0 or −1 when bare and 0 with the passivant. In each charge that the passivated one held, it also relaxed any new form among the lowest two that another learned potential found from those forms and 32 or more distortions. HSE06 relaxed the lowest of them, and further starts. Each charge's lowest state was then solved again with a free spin and a search for lower electronic states. A charge counts only if it stays at the defect, and its periodic images are removed by this study's own solution of Komsa and Pasquarello's model for layered dielectrics. The single points are only of the charges that HSE06 holds. So small a cell can't show a shallow level. A layer's band edges are calculated apart, in the same functional on a k-mesh, and lined up by the potential at its inner atoms. They are the bulk material's, and lack a thin layer's confinement, though a monolayer's are those of the lone sheet. A crystal's have r²SCAN's shift from spin–orbit coupling, which nothing else has, and a glass's lie in the tails of its bands. No energy has vibrations or temperature.", "known_errors": "Against 10 measured activation energies of H₂'s reaction with dangling bonds and of the H's loss, with zero-point terms, HSE06 was 0.35 eV off on average (16% of their size). That missed our marks, but beat predicting no change between like cases. The others' mean misses were: HISS 0.36 eV (17%), r²SCAN 0.39 eV (18%). At the Si and Ge of a channel, its barriers counted from H₂ in the gas were on average 0.33 eV too low (21%), and its energies to free an H atom 0.48 eV too high (18%). Some of the measured barriers count from H₂ dissolved in the oxide, which could move that first error by 0.1 eV (6%) either way. Those are all in Si, SiGe, SiC or SiO₂, and no other material's, passivant's or step's energy was checked. r²SCAN's anharmonic X–H stretches were on average 2.6% from 12 measured ones, some of them on free surfaces. That failed our check, as it did no better between like cases than predicting no change. Against 10 measured levels of dangling bonds at Si and SiC under SiO₂, HSE06 was 0.58 eV off on average (28% of the gap). That failed our check, as it did no better between like cases than predicting no change. On Si its +1/0 levels were on average 0.31 eV too low (28%), and its 0/−1 levels 0.13 eV too high (12%). On SiC those of a C adatom over a second-layer C, which may not be the measured centre, were 2.01 eV too high (62%). Against 46 measured levels of main-group defects in bulk crystals, placed in the middle of such stacks' channels, HSE06 gave a value for 43, and was 0.13 eV off on average (7% of the gap). That missed our marks, but beat predicting no change between like cases. Against 24 measured levels of transition metals placed likewise, HSE06 was 0.18 eV off on average (13% of the gap). That passed our check. Against 9 measured levels in insulators, which are less surely assigned, HSE06 gave a value for 7, and was 0.54 eV off on average (8% of the insulator's calculated gap), mostly too low. That missed our marks, but beat predicting no change between like cases. Against 36 measured valence offsets at insulators, HSE06 was 0.73 eV off on average (36% of their size), mostly too low. That missed our marks, but beat predicting no change between like cases. HSE06's isotropic hyperfine couplings were a median of 22% from 9 measured ones. That missed our marks, but beat predicting no change between like cases. A 4×4 k-mesh moved r²SCAN's formation energies of seven defects by up to 0.03 eV (about 1%) in a stack on Si that is 12 Å wide, and a Si vacancy's by 0.18 eV (about 5%) in one of 11 Å. The search for forms had one round unless the method says two, and it can miss a lower one, above all in a glass. After one round, a harder search put some charge over 0.1 eV lower in r²SCAN in 18 of 70 random defects, by 0.55 eV on average (19% of those formation energies) and up to 1.3. After two, a third round did so in 8 of 50 others, by 0.47 eV on average (23% of those formation energies) and up to 1.0. A state with fewer than two unpaired electrons had our DFT code's light search for lower electronic states, and its standard one lowered none of 180 such states. In 139 defects, VASP's r²SCAN levels on the same structures differed by 0.02 eV on average (0.8% of the first layer's HSE06 gap). In 73 cases drawn at random, a wider search from another seed found a passivated form over 0.1 eV lower in r²SCAN for 21, by up to 3.44 eV (74% of its binding energy). In 69 cases, VASP's r²SCAN binding energy on the same structures differed by 0.03 eV on average (0.5%).", "notes": ["The passivated site is the clean stack's own, which was built round this H.", "In each charge the search preferred forms in which the passivant stays as a cap on that atom. One with other bonds can be lower.", "The lone interstitial: In HSE06's charge +1 it brings the new bonds As47–H228 and In88–O95.", "Bare: At a level outside the gap of InAs, one of the two charges would in time give its carrier to those bands. It stays at the defect here, since this thin cell's gap is wider or its own atoms hold it.", "With the passivant: No other charge was run, as no form had an orbital at the defect that could take one in that range. This cell can't show a shallow level.", "With the passivant: The defect may have further levels in its own layer's wider gap, since a charge whose orbital lies in the bands of InAs can't be kept on it here."], "conventions": "Edges, levels and orbitals count from each functional's own valence edge of InAs, where that layer comes nearest to the bare defect, though a lone interstitial inside that layer counts from the edge at its own place. A built-in field makes that edge vary with depth, which moves any energy that changes the charge. A binding energy is what it takes to remove the passivant, and a reaction energy is negative where passivation gives energy off. An energy at an edge or at mid-gap has the Fermi level there in InAs, and each defect in its lowest held charge. Atoms keep their numbers in the clean stack, added ones follow those, and z runs across the layers. Each near atom is at its periodic image nearest the defect, so a bond may cross the cell's edge. An IAO charge is an atom's charge in our DFT code's intrinsic atomic orbitals.", "band_edges_eV": {"HSE06": {"InAs": {"valence": 0.0, "conduction": 0.25}, "amorphous HfO₂": {"valence": -2.46, "conduction": 3.09}}, "HISS": {"InAs": {"valence": 0.0, "conduction": 0.55}, "amorphous HfO₂": {"valence": -2.95, "conduction": 3.41}}, "TASK": {"InAs": {"valence": 0.0, "conduction": 0.57}, "amorphous HfO₂": {"valence": -2.02, "conduction": 3.3}}, "r²SCAN": {"InAs": {"valence": 0.0, "conduction": -0.02}, "amorphous HfO₂": {"valence": -1.94, "conduction": 2.51}}}, "binding_energy_eV": {"against a free H atom": {"with both in charge 0": {"HSE06": 2.58, "HISS": 2.7, "r²SCAN": 2.64}, "at the valence edge": {"HSE06": 1.57, "HISS": 1.5, "r²SCAN": 1.91}, "at mid-gap": {"HSE06": 1.7, "HISS": 1.78, "r²SCAN": 1.91}, "at the conduction edge": {"HSE06": 1.82, "HISS": 2.05, "r²SCAN": 1.91}}, "against interstitial H, as found at one place 7.1 Å into the InAs": {"at the valence edge, where HSE06 gives that the charge +1": {"HSE06": -0.27, "r²SCAN": 0.2}, "at mid-gap, where HSE06 gives that the charge +1": {"HSE06": -0.02, "r²SCAN": 0.2}, "at the conduction edge, where HSE06 gives that the charge +1": {"HSE06": 0.22, "r²SCAN": 0.2}}}, "reaction_energy_at_mid-gap_eV": {"exchanging atoms with H₂ molecules": {"HSE06": 0.57, "HISS": 0.48, "r²SCAN": 0.43}}, "effect on the gap of InAs": {"bare, it has the charge +1 across the gap, as a fixed charge or an ionised donor; with the passivant, it is neutral across the gap": ["HSE06", "HISS"]}, "lowest_held_charges_as_the_Fermi_level_rises_through_that_gap": {"bare": {"HSE06": ["+1"], "HISS": ["+1"], "TASK": ["+1"], "r²SCAN": ["+1"]}, "passivated": {"HSE06": ["0"], "HISS": ["0"], "r²SCAN": ["0"]}}, "charge_transition_levels_eV": {"bare": {"+1/0, which are never the lowest together in HSE06": {"HSE06": 1.01, "HISS": 1.19, "TASK": 0.84, "r²SCAN": 0.73}, "+1/−1": {"HSE06": 1.0, "HISS": 1.21, "TASK": 0.94, "r²SCAN": 0.75}, "0/−1, which are never the lowest together in HSE06": {"HSE06": 0.99, "HISS": 1.23, "TASK": 1.03, "r²SCAN": 0.77}}, "passivated": "No deep level was found."}, "agreement_of_the_functionals": {"spread_of_the_binding_energy_at_mid-gap": "0.21 eV, or 12% of HSE06's binding energy", "all_give_the_reaction_with_the_elements_one_sign": true, "all_give_one_effect_on_the_gap": true}, "bare_at_mid-gap_in_HSE06": [{"charge": "+1", "net_spin_moment_mu_B": 0, "atoms": [{"atom": "In88", "bonds_angstrom": {"O91": 2.113, "O95": 2.218, "As80": 2.59, "As79": 2.764}, "bond_angles_degrees": [81.0, 93.6, 104.1, 106.7, 111.9, 154.9], "iao_charge": 0.76, "iao_charge_in_the_clean_stack": 0.58}, {"atom": "In1", "bonds_angstrom": {"O105": 2.141, "O103": 2.172, "As14": 2.58, "As9": 2.666}, "bond_angles_degrees": [73.7, 92.6, 109.7, 109.8, 122.3, 139.5], "iao_charge": 0.74, "iao_charge_in_the_clean_stack": 0.76}, {"atom": "O193", "bonds_angstrom": {"Hf146": 2.001, "Hf115": 2.039}, "bond_angles_degrees": [109.3], "iao_charge": -0.79, "iao_charge_in_the_clean_stack": -0.81}, {"atom": "In4", "bonds_angstrom": {"H108": 1.736, "O104": 2.215, "As9": 2.594, "As12": 2.661}, "bond_angles_degrees": [89.2, 89.6, 91.1, 121.6, 128.9, 137.9], "iao_charge": 0.56, "iao_charge_in_the_clean_stack": 0.5}, {"atom": "O107", "bonds_angstrom": {"Hf185": 1.912, "In3": 2.052}, "bond_angles_degrees": [138.9], "iao_charge": -0.77, "iao_charge_in_the_clean_stack": -0.77}], "new_bonds_angstrom": {"In4–O104": 2.21, "In88–O95": 2.22}, "broken_bonds_angstrom": {"In1–O193": 2.89, "In4–O107": 3.16}, "largest_move_of_a_host_atom_angstrom": {"within 5 Å": 0.4, "beyond": 0.94}, "included_correction_for_periodic_images_eV": 0.05}], "passivated_in_HSE06": [{"charge": "0", "net_spin_moment_mu_B": 0, "atoms": [{"atom": "In88", "bonds_angstrom": {"H100": 1.721, "O91": 2.161, "As80": 2.628, "As79": 2.782}, "bond_angles_degrees": [95.0, 100.0, 104.0, 106.3, 117.3, 131.1], "iao_charge": 0.59, "iao_charge_in_the_clean_stack": 0.58}, {"atom": "H100", "bonds_angstrom": {"In88": 1.721}, "iao_charge": -0.17, "iao_charge_in_the_clean_stack": -0.17}], "distances_across_the_defect_angstrom": {"In88–H100": 1.72}, "largest_move_of_a_host_atom_angstrom": {"within 5 Å": 0.01, "beyond": 0.0}, "included_correction_for_periodic_images_eV": 0.0, "near_atoms_angstrom": {"In88": [0.58, 0.08, -0.63], "H100": [-0.58, -0.08, 0.63], "O91": [2.25, 1.4, -0.27], "O95": [2.1, -1.04, 1.29], "As79": [-1.11, 1.42, -2.38], "O182": [1.3, 1.51, 2.31], "O136": [-0.38, -2.85, 1.36], "O198": [-1.28, 2.01, 2.22], "As80": [1.76, -1.73, -2.13], "O122": [-1.9, -0.5, 2.69], "Hf215": [-0.18, 0.57, 3.42], "Hf154": [3.13, 0.72, 1.43], "Hf163": [1.43, -2.67, 2.2], "Hf130": [-3.14, 0.98, 1.88], "O224": [0.2, -1.61, 3.56], "O97": [-3.67, 1.43, -0.08], "Hf117": [-1.73, -2.58, 2.69], "Hf181": [0.26, 3.33, 2.5], "In81": [3.01, 3.25, -0.99]}}], "hydrogen's_vibrations_in_r²SCAN": {"charge": "0", "stretches_with_only_that_bond's_atoms_moving_per_cm": [{"bond": "In88–H100", "length_angstrom": 1.724, "with_H": {"harmonic": 1785, "anharmonic_fundamental": 1738}, "with_D": {"harmonic": 1268, "anharmonic_fundamental": 1244}}], "harmonic_modes_of_its_H_with_all_other_atoms_held_per_cm": [458, 560, 1780], "their_zero_point_energy_eV": {"H": 0.173, "D": 0.123}}, "run_times": ["r²SCAN relaxation in our DFT code, 18 runs (226 to 228 atoms): 190 to 832 s each on 16 vCPUs (AMD EPYC, AMD EPYC 9755, AMD EPYC 9R45, Intel Xeon, Intel Xeon 6975P-C).", "search of the defect's forms with the learned potential PET-MAD, 4 runs (226 to 228 atoms): 208 to 300 s each on 16 vCPUs (AMD EPYC).", "r²SCAN single point with a search for lower states in our DFT code, 5 runs (227 to 228 atoms): 218 to 480 s each on 32 vCPUs (AMD EPYC, Intel Xeon).", "r²SCAN rough single points on the proposed forms in our DFT code, 7 runs (226 to 228 atoms): 225 to 739 s each on 16 vCPUs (AMD EPYC, Intel Xeon, Intel Xeon 6975P-C, Intel Xeon Platinum 8488C).", "r²SCAN relaxation in our DFT code, 7 runs (226 to 228 atoms): 500 to 3,136 s each on 32 vCPUs (AMD EPYC 9755, Intel Xeon).", "r²SCAN relaxation in our DFT code, 7 runs (226 to 228 atoms): 14 to 27 s each on one H100.", "r²SCAN single point with a search for lower states in our DFT code, 3 runs (226 atoms): 20 to 28 s each on one H100.", "HSE06 relaxation in our DFT code (227 atoms): 31 s on one H200.", "HSE06 single point with a search for lower states in our DFT code (227 atoms): 84 s on one H200.", "HSE06 relaxation in our DFT code, 9 runs (226 to 228 atoms): 25 to 52 s each on one H100.", "HSE06 single point with a search for lower states in our DFT code, 3 runs (226 atoms): 1,716 to 3,008 s each on 60 vCPUs (AMD EPYC).", "HISS single point with a search for lower states in our DFT code, 4 runs (226 to 227 atoms): 103 to 153 s each on one H100.", "HISS single point with a search for lower states in our DFT code (227 atoms): 124 s on one H200.", "TASK single point with a search for lower states in our DFT code, 3 runs (226 atoms): 22 to 39 s each on one H100.", "TASK single point with a search for lower states in our DFT code (227 atoms): 225 s on 32 vCPUs (AMD EPYC).", "relaxations with a learned potential, and not DFT, 7 runs (227 to 228 atoms): 6 to 14 s each on one shared H100.", "HSE06 relaxation in our DFT code (227 atoms): 502 s on 32 vCPUs (AMD EPYC).", "HSE06 single point with a search for lower states in our DFT code, 4 runs (227 to 228 atoms): 78 to 90 s each on one H100.", "r²SCAN displacements of hydrogen in our DFT code (227 atoms): 1,574 s on 16 vCPUs (Intel Xeon)."]}